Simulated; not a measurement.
{"formula": "Sr2UPuO6", "space_group": "P2_1/c", "property": "refractive index and optical absorption", "method": {"name": "r²SCAN+U by independent particles, moved to HSE06's gap, without excitons, local fields, phonons or spin–orbit coupling", "program": "dft", "known_error": "We have no test on magnets, and in our tests on 54 other crystals with direct gaps over 1.2 eV, it missed the refractive index measured below the gap by 3% on average."}, "notes": ["Spin–orbit coupling, which is left out, splits a partly filled f shell, and may change the gap and this spectrum markedly.", "The onsets share the error of HSE06's gap. We have no test on such magnets, and in our tests on four magnetic dioxides of actinides HSE06 missed the measured gap by 0.3 eV on average.", "The remaining notes are on the crystal's structure and ground state.", "A partly filled 5f shell has several states in r²SCAN, and a calculation can end in one that is up to 0.1 eV per atom above the lowest, with another gap and another ranking of the magnetic orders.", "The ground state's moments on uranium and plutonium are the spins alone, without the orbital moments that spin–orbit coupling brings. The real moments on uranium and plutonium, and their order, may be quite different, or they may vanish.", "r²SCAN puts the filled 5f levels of plutonium too high and the empty ones too low, so the real gap may be much wider than r²SCAN's, as it was by 1.5 to 2 eV in our tests of three dioxides.", "The ground state's two gaps alone don't show whether spin–orbit coupling has inverted the bands.", "With spin–orbit coupling a gap in r²SCAN+U is usually too narrow, unless the bands are inverted, so it needn't be nearer the real one than the gap without.", "r²SCAN+U can choose the wrong magnetic order, or give one to a crystal that really has none."], "values": {"refractive_index_at_long_wavelengths": 2.08, "electronic_permittivity": 4.34, "refractive_index_at_589_nm": 2.22, "refractive_index_at_589_nm_by_polarisation": {"at 49° from a": 2.2, "along b": 2.21, "at 14° from c": 2.25}, "birefringence_at_long_wavelengths": 0.021, "birefringence_at_589_nm": 0.046, "abbe_number": null, "onset_of_direct_absorption_at_1_per_μm_eV": 2.59, "onset_above_band_gap_eV": 0.15, "onset_of_direct_absorption_at_10_per_μm_eV": 2.85, "direct_absorption_at_589_nm_per_μm": 0, "efficiency_of_an_ideal_solar_cell_0.5_μm_thick_by_direct_absorption_percent": 10.5}, "structure": {"cell": {"a": 5.991, "b": 6.183, "c": 10.456, "beta": 124.68}, "sites": [["Sr", "4e", 0.268, 0.0472, 0.7537], ["U", "2a", 0, 0, 0], ["Pu", "2d", 0.5, 0, 0.5], ["O", "4e", 0.1286, 0.0505, 0.2381], ["O", "4e", 0.2595, 0.7146, 0.0661], ["O", "4e", 0.3419, 0.1921, 0.0511]], "relaxed_in": "r²SCAN+U (U = 1 eV on uranium)", "starting_structure": "a calculated one from the Alexandria database"}, "ground_state": {"method": "r²SCAN+U", "program": "dft", "energy_above_hull_meV_per_atom": 0, "magnetic_order": "ferromagnetic"}, "notes_on_the_results": {"notes": ["Every transition is moved up by 1.71 eV, which makes the least direct gap 2.47 eV, as in HSE06. The band gap in HSE06 is 2.44 eV, and without phonons nothing is absorbed between the two.", "The transition across r²SCAN+U's least direct gap, at Γ, is forbidden or nearly so: its Kane energy 2|p|²/m is under 0.01 eV. No transition at that point up to 3.0 eV higher has a mean Kane energy of 1 eV.", "The polarisations' onsets lie close together: their spread, from where one reaches 1 per μm to where all do, is 0.05 eV.", "Up to 9 eV, the mean ε₂, smoothed by 0.1 eV, has peaks of 2.9 at 3.3 eV, 0.81 at 5.2 eV and 3.5 at 7.0 eV.", "The mean index rises by 0.2567 from 656 to 486 nm, for an Abbe number of 4.8, which doesn't count, since the crystal absorbs at or near those wavelengths.", "Sunlight (AM1.5G) offers 7.0 mA/cm² above the band gap of 2.44 eV, of which a film 500 nm thick on a mirror, with no reflection at its front, absorbs 5.3. With only the radiative loss of a perfect absorber with that gap, a film's efficiency would be 10.5%. That is as uncertain as the absorption near the edge.", "The shift exceeds the gap that it corrects, so the strength of the absorption near the edge is uncertain. Where that absorption is strong, the index is uncertain too, even at long wavelengths. In a magnet one shift for all transitions is crude, and those within an ion's own shell, which colour many such crystals, are missing. With uranium and Pu, spin–orbit coupling could lower the edge by anything from almost nothing to about 1.2 eV, and no value from this spectrum is corrected for that. If p, d or f levels of uranium and Pu form a band edge, spin–orbit coupling mixes them, which can brighten a weak or forbidden transition, though not one that parity forbids. r²SCAN+U misplaces the f levels of uranium and Pu, so the transitions from or to them are unreliable."]}, "run_times": {"this_property": ["HSE06 single point with band energies, 2 runs (20 atoms, 24 k-points, bands at 5 k-points, spin-polarised): 8.0 to 9.4 min each on 16 vCPUs (Intel Xeon).", "PBEsol+U single point, 2 runs (20 atoms, 8 k-points, spin-polarised): 43 to 83 s each on 4 vCPUs (Intel Xeon).", "PBEsol+U search for the lowest filling of the orbitals (20 atoms, 8 k-points, spin-polarised, light settings): 4.5 min on 4 vCPUs (Intel Xeon).", "r²SCAN+U single point with independent-particle optics, 2 runs (20 atoms, 192 k-points, spin-polarised): 4.3 min (1 k-point for the optics, 95 empty bands) and 42 min (134 empty bands, k·p interpolation between the k-points) on 16 vCPUs (Intel Xeon).", "Together these used 17 vCPU-hours."]}}